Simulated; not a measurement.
{"series": "Exchange of hydroxide, oxide or water for HF, to give V(V) with 3 × fluoride, at a net charge of q", "what_changes": "the net charge q, by protons", "about": "These values are gathered from the members' own records, and the series may have further members that aren't given here. A pair of members is compared in the methods that have both. The methods disagree on it if two put it in opposite orders, each by more than any stated margin, and it's otherwise too close to tell if one is within that margin. Signs are counted likewise. A percentage is null where the mean size is within the margin. Agreement between methods doesn't show that they're right.", "quantities": [{"quantity": "log₁₀ K of exchange, with no outer waters", "methods_and_checks": ["Single points in def2-TZVPD and SMD water, with any CCSD(T) in a local approximation (DLPNO) and near its basis limit, on B3LYP-D4's structures and vibrations of the lowest forms that a learned potential proposed, at 25 °C. Each species' form was chosen by ωB97M-V, allowing for outer waters, and so needn't be its lowest without them, or in another method. We found too few measured constants of this sort to check it. As a rough guide, this is the check of our binding constants. Against 553 binding constants that were measured, or follow from measured constants, ωB97M-V's values with no outer waters were 9.3 powers of ten off on average (185% of their mean size), with a mean error of +9.3.", "The local approximation can err more for a metal's oxo ions than for other species. On seven such reactions it was within 0.04 eV of canonical CCSD(T) for four, and off by 1.0, 2.2 and 2.3 powers of ten for the rest, the last being for HMnO₄'s pKa with no outer waters, which it puts at −2.0 against the canonical −4.3 (about 50% off)."], "members": [{"member": "q = +1", "note": "[VOF₂(H₂O)₃]⁺ + HF ⇌ [VOF₂(HF)(H₂O)₂]⁺ + H₂O.", "PBE0-D3(BJ)": -4.4, "r²SCAN-D4": -4.4}, {"member": "q = 0", "note": "[VOF₂(OH)(H₂O)₂] + HF ⇌ [VOF₃(H₂O)₂] + H₂O. Its record lists a doubt.", "PBE0-D3(BJ)": 3.9, "r²SCAN-D4": 4.5, "LC-ωPBE-D3(BJ)": 4.8, "CCSD(T)": 3.7}, {"member": "q = −1", "note": "[VO₂F₂]⁻ + HF + H₂O ⇌ [VOF₃(OH)(H₂O)]⁻. Its record lists a doubt.", "ωB97M-V": -1.2, "PBE0-D3(BJ)": -2.5, "r²SCAN-D4": 1.4, "LC-ωPBE-D3(BJ)": -2.8}]}, {"quantity": "the product's shortest bond from the centre to that ligand, in Å", "methods_and_checks": ["B3LYP-D4 in C-PCM water, with no outer waters. Each species' form was chosen by ωB97M-V, allowing for outer waters, and so needn't be its lowest without them, or in another method."], "members": [{"member": "q = +1", "note": "In [VOF₂(HF)(H₂O)₂]⁺.", "B3LYP-D4": 1.747}, {"member": "q = 0", "note": "In [VOF₃(H₂O)₂].", "B3LYP-D4": 1.771}, {"member": "q = −1", "note": "In [VOF₃(OH)(H₂O)]⁻.", "B3LYP-D4": 1.843}]}, {"quantity": "log₁₀ K of exchange, with 12 outer waters", "methods_and_checks": ["Single points in def2-TZVPD and SMD water, with any CCSD(T) in a local approximation (DLPNO) and near its basis limit, on B3LYP-D4's structures and vibrations of the lowest forms that a learned potential proposed, at 25 °C. Any CCSD(T) has ωB97M-V's outer waters. All methods share their arrangements, which scatter by about 6 kJ/mol a solute, so small differences between members may be chance. We found too few measured constants of this sort to check it. As a rough guide, this is the check of our binding constants. Against 553 binding constants that were measured, or follow from measured constants, ωB97M-V's values with 12 outer waters were 2.5 powers of ten off on average (50% of their mean size), with a mean error of +1.8.", "The local approximation can err more for a metal's oxo ions than for other species. On seven such reactions it was within 0.04 eV of canonical CCSD(T) for four, and off by 1.0, 2.2 and 2.3 powers of ten for the rest, the last being for HMnO₄'s pKa with no outer waters, which it puts at −2.0 against the canonical −4.3 (about 50% off)."], "members": [{"member": "q = 0", "note": "[VOF₂(OH)(H₂O)₂] + HF ⇌ [VOF₃(H₂O)₂] + H₂O. Its record lists a doubt.", "ωB97M-V": 1.7, "PBE0-D3(BJ)": 2.0, "r²SCAN-D4": 1.0, "CCSD(T)": 1.2}, {"member": "q = −1", "note": "[VO₂F₂]⁻ + HF + H₂O ⇌ [VOF₃(OH)(H₂O)]⁻. Its record lists a doubt.", "ωB97M-V": 0.7, "PBE0-D3(BJ)": -2.9, "r²SCAN-D4": 0.0}]}]}